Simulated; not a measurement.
{"formula": "LaMn2GeP", "space_group": "I4mm", "property": "core-level shift in X-ray photoemission", "of": {"line": "Mn 2p", "reference": "ferromagnetic MnP, in space group 62"}, "method": {"name": "r²SCAN without spin–orbit coupling, with a core electron lifted to the Fermi level on one atom in a supercell of 80 atoms, and the valence electrons relaxed (ΔSCF). Our own script subtracts the reference crystal's result", "program": "VASP 6.6.1", "known_error": "Our only tests on magnets were ten lines of Fe, Co, Ni, NiO, Co₃Sn₂S₂, CuBi₂O₄ and VN (to which r²SCAN gives moments), of which divalent Cu's lay 1.5 eV below the measured one, and the others from 0.7 below to 0.4 above, while in ionic oxides without moments most lines were about 1 eV too high."}, "notes": ["A positive shift is a higher binding energy than the reference's. The initial-state part is from the level's depth in the ground state, and the screening part is positive where the hole is screened less well than in the reference. Satellites, vibrations and surfaces are left out.", "The level's depth is from the crystal's own cell, and the screening part from two runs of the supercell with the same settings, with the hole and without. There the hole's atom is a species of its own, and the others may have softer PAW files.", "The reference was calculated at its measured structure.", "The remaining notes are on the crystal's structure and ground state.", "r²SCAN can give a metal moments that are too large, or that the real one lacks, and can choose the wrong order.", "r²SCAN's large moments on Mn made several metals' volumes over 5% too large in our tests."], "caution": "Some of these results are doubtful; see the notes after them.", "structure": {"cell": {"a": 4.088, "c": 11.198}, "sites": [["La", "2a", 0, 0, 0], ["Mn", "4b", 0, 0.5, 0.2453], ["Ge", "2a", 0, 0, 0.3758], ["P", "2a", 0, 0, 0.6254]], "relaxed_in": "r²SCAN", "starting_structure": "a calculated one from the Open Quantum Materials Database"}, "values": {"binding_energy_from_the_fermi_level_eV": 638.81, "binding_energy_shift_eV": 0.11, "initial_state_part_eV": -0.13, "screening_part_eV": 0.25, "counted_from": "the Fermi level", "reference_counted_from": "the Fermi level"}, "ground_state": {"method": "r²SCAN", "program": "our DFT code", "energy_above_hull_meV_per_atom": 36, "magnetic_order": "antiferromagnetic"}, "notes_on_the_results": {"notes": ["The spins were started in the crystal's antiferromagnetic order. The calculated moment on Mn, if it is real, would split the line into a multiplet. That is left out, since the level is averaged over both spins, so a spectrum's tallest peak may lie elsewhere. The hole changes its atom's valence moment from 3.6 to 2.7 μB. A real line then has satellites, and this is the energy of its best screened part.", "In the reference, the hole changes its atom's moment from 1.9 to 0.3 μB, which is part of the screening there."]}, "run_times": {"this_property": ["VASP, r²SCAN ground state with its core levels, 2 runs (spin-polarised): 4.5 min (8 atoms, 896 k-points) and 8.2 min (10 atoms, 432 k-points) on 16 vCPUs.", "VASP, r²SCAN ΔSCF core-level binding energy from a ground state and a core-hole run, 2 runs (spin-polarised): 39 min (32 atoms, 4×4×4 k-mesh) and 8.0 h (80 atoms, 16 k-points) on 16 vCPUs.", "Together these used 141 vCPU-hours.", "Its runs, timed or not, include those on its reference."]}}